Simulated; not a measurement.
{"formula": "K3OI", "space_group": "Pm-3m", "property": "band gap under pressure", "method": {"name": "r²SCAN+rVV10, from cells of slightly less and more volume with the shape and atoms relaxed, at 0 K", "program": "dft", "known_error": "In our tests of r²SCAN on nine mostly stiff crystals without moments, the gap's dE/d ln V was on average 1.0 eV from the measured one and its dE/dP 7 meV per GPa, though a soft crystal's error per GPa can be many times that."}, "notes": ["The slopes leave out spin–orbit coupling, which can change them.", "The remaining notes are on the crystal's structure and ground state.", "The gap in r²SCAN+rVV10 is typically 20 to 30% too narrow, by our tests."], "caution": "The crystal's structure or ground state is in some doubt; see the notes after the results.", "values": {"gap_slope_with_pressure_meV_per_GPa": 110, "gap_slope_with_log_volume_eV": -2.6, "least_direct_gap_slope_with_log_volume_eV": -2.6, "hydrostatic_bulk_modulus_GPa": 23.6}, "structure": {"cell": {"a": 5.25}, "sites": [["K", "3c", 0, 0.5, 0.5], ["O", "1b", 0.5, 0.5, 0.5], ["I", "1a", 0, 0, 0]], "relaxed_in": "r²SCAN+rVV10", "starting_structure": "a measured one from the Crystallography Open Database"}, "ground_state": {"method": "r²SCAN+rVV10", "program": "dft", "energy_above_hull_meV_per_atom": 0, "band_gap_eV": 1.58, "band_gap_with_spin_orbit_eV": 1.58, "magnetic_order": "none"}, "notes_on_the_results": {"notes": ["With 2% less and more volume (steps of 0.02 in ln V), and the shape and atoms relaxed, the pressure changes by +0.49 and −0.45 GPa, which is a bulk modulus of 23.6 GPa.", "The r²SCAN+rVV10 gap changes by +53 meV when squeezed and by −51 meV when stretched, so dE/d ln V is −2.60 eV and dE/dP is 110.1 meV per GPa.", "The gap stays direct, so the least direct gap has nearly the same slope.", "The remaining notes are on the crystal's structure and ground state.", "Learned potentials relaxed some other structures of this formula and put them higher, and DFT didn't calculate them, so one may still be lower."]}, "run_times": {"this_property": ["r²SCAN+rVV10 relaxation in a fixed cell, 3 runs (5 atoms, 256 k-points, 1 step): 5 to 9 s each on 4 vCPUs (AMD EPYC), summing to 19 s.", "r²SCAN+rVV10 single point with band energies, 3 runs (5 atoms, 54 k-points, bands at 14 k-points): 5 s each on 4 vCPUs (AMD EPYC), summing to 15 s.", "Together these used 2.3 vCPU-minutes."]}}